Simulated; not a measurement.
{"formula": "K3NaRh2O6", "space_group": "C2/m", "property": "orbital make-up of the electronic states", "method": {"name": "r²SCAN, with Löwdin's projections of the states", "program": "our DFT code", "known_error": "In our tests on 61 crystals, our DFT code and VASP agreed within 0.05 eV on a centre and 1 point on a share nine times in ten, but another choice of orbitals often changes a share by 10 to 60% of itself, and typically moves a centre by 0.1 eV, or by 0.3 for an early metal's d and 0.7 for a metal's p."}, "notes": ["Our DFT code projects the states on free atoms' orbitals, made orthogonal by Löwdin's method, and our own script averages over energy, so counts and shares are approximate.", "A shell's centre is the mean energy of the middle 80% of its filled states, over all its element's atoms, and its marks are the means around their 10% and 90% points. Its count includes its share of the bonds, so a formally empty shell has one too.", "What a shell has below the lowest energy that is counted, as in the 2s bands of N, O and F, is left out, so its count can be short.", "Energies are from the Fermi level, and states are counted down to −12 eV, or −17 for K 3p. A shell may have gaps between its marks, so its centre is a mean and needn't be a level. Weight in a distant band can pull a mark far out, and the centre too.", "Densities of states are of both spins, and are converged to about 5%, except beside narrow peaks and in dips. Those at the Fermi level are averaged over about 0.1 eV, so beside a steep edge they take in its tail.", "The empty d shell of K isn't projected on, though those of Ca, Sr and Ba are. So the other atoms' figures take in part of that weight, and can read up to about a fifth higher than they would beside one of those three.", "The rest of the states lies in shells that aren't named, such as most elements' outer s, or in no orbital, as between the atoms. Most metals' empty p shells aren't projected on, so their neighbours' counts and shares take in part of that weight.", "The remaining notes are on the crystal's structure and ground state.", "Without a U, r²SCAN can turn an insulating oxide or halide with moments into a metal.", "r²SCAN can give a metal moments that are too large, or that the real one lacks, and can choose the wrong order."], "caution": "The crystal's structure or ground state is in some doubt; see the notes after the results.", "values": {"filled_shells": {"K 3p": {"electrons_per_atom": 5.9, "centre_eV": -13.84, "lower_mark_eV": -14.6, "upper_mark_eV": -13.5}, "Rh 4d": {"electrons_per_atom": 7.0, "centre_eV": -3.23, "lower_mark_eV": -5.9, "upper_mark_eV": -0.5}, "O 2p": {"electrons_per_atom": 5.0, "centre_eV": -3.42, "lower_mark_eV": -5.6, "upper_mark_eV": -1.1}}, "states_at_the_fermi_level_per_eV_per_atom": 0.056, "mean_states_per_eV_per_atom_in_ranges_from_the_fermi_level": {"−1.5 to 0 eV": 0.5, "−0.3 to 0 eV": 0.32, "0 to 0.3 eV": 0.31, "0 to 1.5 eV": 0.11}, "shares_at_the_fermi_level_percent": {"Rh 4d": 54, "O 2p": 42, "the rest": 4}, "states_at_the_fermi_level_per_eV_per_atom_of_its_element": {"Rh 4d": 0.18, "O 2p": 0.047}}, "structure": {"cell": {"a": 5.533, "b": 9.581, "c": 6.18, "beta": 107.49}, "sites": [["K", "2a", 0, 0, 0], ["K", "4g", 0, 0.3418, 0], ["Na", "2d", 0, 0.5, 0.5], ["Rh", "4h", 0, 0.1669, 0.5], ["O", "4i", 0.1888, 0, 0.6763], ["O", "8j", 0.2464, 0.3139, 0.6794]], "relaxed_in": "r²SCAN", "starting_structure": "a calculated one from the Open Quantum Materials Database"}, "ground_state": {"method": "r²SCAN", "program": "our DFT code", "energy_above_hull_meV_per_atom": 3, "magnetic_order": "antiferromagnetic", "kind_of_order_is_decided_in_this_method": false}, "notes_on_the_results": {"notes": ["Within 1.5 eV of the Fermi level the density of states, per eV and atom and averaged over about 0.1 eV, is highest (0.97) at −0.60 eV. It stays above half of that from −0.78 to −0.18 eV. Within 1.5 eV of the Fermi level it is lowest (0.000) at +1.15 eV.", "The remaining notes are on the crystal's structure and ground state.", "The magnetic order is undecided, since the lowest states are too close to rank with confidence.", "The ground state leaves out spin–orbit coupling, which is strong on Rh, and can change or remove the moments, and with them the order and any gap."]}, "run_times": {"this_property": ["Our DFT code, r²SCAN single point with density of states (24 atoms, 192 k-points, 1,176-point k-mesh for the density of states, spin-polarised): 5.9 min on 16 vCPUs (Intel Xeon)."]}}